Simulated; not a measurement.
{"formula": "Ni3O4", "space_group": "C2/m", "property": "Bader charges", "method": {"name": "r²SCAN+U (U = 2.4 eV on Ni), with Bader's analysis of the density", "program": "our DFT code", "known_error": "In our tests on over 100 crystals, our DFT code's and VASP's mean charges of an element differed by 0.01 e in the median, and by about 0.3 e at most, in perchlorates, where our DFT code's match a calculation with all the electrons."}, "notes": ["Sites are numbered by element in the order of the structure's list, and are given only where an element's atoms differ by 0.05 e or more.", "A Bader charge is not an oxidation state: in a salt it's usually smaller, and in an alloy it also counts how the atoms share the space.", "Our own script averages the atoms' charges, and gives any maximum of the density on a bond between two like atoms of a non-metal or metalloid to those atoms.", "Electrons between the atoms, as in an electride, count as an atom's unless the density has a maximum there.", "The remaining notes are on the crystal's structure and ground state.", "r²SCAN+U can choose the wrong magnetic order, or give one to a crystal that really has none."], "caution": "The crystal's structure or ground state is in some doubt; see the notes after the results.", "structure": {"cell": {"a": 19.115, "b": 2.834, "c": 5.093, "beta": 93.17}, "sites": [["Ni", "2a", 0, 0, 0], ["Ni", "2d", 0, 0.5, 0.5], ["Ni", "4i", 0.1258, 0, 0.3745], ["Ni", "4i", 0.2429, 0, 0.7501], ["O", "4i", 0.0518, 0, 0.6536], ["O", "4i", 0.2002, 0, 0.1116], ["O", "4i", 0.3092, 0, 0.4337], ["O", "4i", 0.4422, 0, 0.7836]], "relaxed_in": "r²SCAN+U (U = 2.4 eV on Ni)", "starting_structure": "a calculated one from the Materials Project"}, "values": {"mean_charges_e": {"Ni": 1.41, "O": -1.06}, "charges_of_unlike_sites_e": {"Ni1": 1.34, "Ni2": 1.51, "Ni3": 1.36, "Ni4": 1.44, "O1": -0.96, "O2": -1.02, "O3": -1.13, "O4": -1.12}, "mean_basin_volumes_Å3": {"Ni": 7.9, "O": 11.3}}, "ground_state": {"method": "r²SCAN+U", "program": "our DFT code", "energy_above_hull_meV_per_atom": 57, "magnetic_order": "ferrimagnetic", "kind_of_order_is_decided_in_this_method": false}, "notes_on_the_results": {"notes": ["The remaining notes are on the crystal's structure and ground state.", "Another structure of this formula, one built by analogy with a form of Mn₃O₄, in space group Fd-3m, lies 7 meV per atom below the crystal.", "The magnetic order is undecided, since the lowest states are too close to rank with confidence.", "The crystal comes out as a metal with its U, which suits insulators: a U favours moments, and an order of charges or orbitals that would open a gap can be missed."]}, "run_times": {"this_property": ["Our DFT code, r²SCAN+U single point with Bader charges (14 atoms, 800 k-points, spin-polarised): 86 s on 16 vCPUs (AMD EPYC)."]}}